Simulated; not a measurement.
{"formula": "Ba6AgAu3", "space_group": "P2_1/m", "property": "plasma frequency and Fermi velocity", "method": {"name": "r²SCAN", "program": "The DFT code and BoltzTraP2 26.3.1", "known_error": "In our tests on 28 metals, its plasma frequencies missed the measured ones by 13% in the median and were mostly too high, most of all in the magnets Fe and FeSn, at 1.7 and 2.6 times the measured."}, "notes": ["BoltzTraP2 interpolated the bands from 1340 irreducible k-points. The sums over the Fermi surface are at 300 K, without spin–orbit coupling. The plasma frequency is Drude's, unscreened. All electrons are taken to have one mean free path λ, which isn't calculated. Correlations that make electrons heavier are left out."], "structure": {"cell": {"a": 13.596, "b": 4.773, "c": 13.834, "beta": 109.12}, "sites": [["Ba", "2e", 0.0359, 0.25, 0.3926], ["Ba", "2e", 0.1038, 0.25, 0.9393], ["Ba", "2e", 0.3843, 0.25, 0.5417], ["Ba", "2e", 0.5731, 0.25, 0.9041], ["Ba", "2e", 0.7077, 0.25, 0.2434], ["Ba", "2e", 0.7669, 0.25, 0.7303], ["Ag", "2e", 0.4475, 0.25, 0.3011], ["Au", "2e", 0.0639, 0.25, 0.1664], ["Au", "2e", 0.3415, 0.25, 0.9242], ["Au", "2e", 0.8033, 0.25, 0.4985]], "relaxed_in": "r²SCAN", "starting_structure": "a calculated one from the Alexandria database"}, "values": {"plasma_frequency_eV": 1.71, "rms_fermi_velocity_1e5_m_per_s": 2.75, "resistivity_times_mean_free_path_1e-16_ohm_m2": 49.8, "lowest_plasma_frequency_eV": 1.43, "highest_plasma_frequency_eV": 1.96, "resistivity_times_mean_free_path_along_best_axis_1e-16_ohm_m2": 40.6, "resistivity_times_mean_free_path_along_worst_axis_1e-16_ohm_m2": 66.2}, "ground_state": {"method": "r²SCAN", "program": "dft", "energy_above_hull_meV_per_atom": 24, "magnetic_order": "none"}, "notes_on_the_results": {"notes": ["The plasma frequency is 1.96 eV along b, 1.69 at 7° from c and 1.43 at 7° from the normal to the bc plane, with a root mean square of 1.71. On their own k-mesh, these sums have 0.63 states per eV and atom at the Fermi level.", "The resistivity times λ is 40.6 × 10⁻¹⁶ Ω m² along b, 48.7 at 4° from c and 66.2 at 4° from the normal to the bc plane, with a harmonic mean of 49.8."]}, "run_times": {"this_property": ["r²SCAN single point with band energies, 10 runs (20 atoms, 56 k-points): from 39 s (bands at 30 k-points) to 3.8 min (bands at 670 k-points) on 16 vCPUs (Intel Xeon), summing to 22 min.", "BoltzTraP2, band interpolation and Boltzmann transport, 5 runs (20 atoms, 10 bands): from 2 s (30 irreducible k-points) to 8 s (1,340 irreducible k-points) on 4 vCPUs, summing to 17 s.", "Together these used 5.9 vCPU-hours."]}}